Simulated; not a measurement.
{"formula": "SrSnB2S6", "space_group": "R-3", "property": "band gap under pressure", "method": {"name": "r²SCAN, from cells of slightly less and more volume with the shape and atoms relaxed, at 0 K", "program": "dft", "known_error": "In our tests of r²SCAN on nine mostly stiff crystals without moments, the gap's dE/d ln V was on average 1.0 eV from the measured one and its dE/dP 7 meV per GPa, though a soft crystal's error per GPa can be many times that."}, "notes": ["The slopes leave out spin–orbit coupling, which can change them.", "The remaining notes are on the crystal's structure and ground state.", "The gap in r²SCAN is typically 20 to 30% too narrow, by our tests."], "values": {"gap_slope_with_pressure_meV_per_GPa": 28.2, "gap_slope_with_log_volume_eV": -1.38, "least_direct_gap_slope_with_log_volume_eV": -2.76, "hydrostatic_bulk_modulus_GPa": 49.0}, "structure": {"cell": {"a": 6.119, "c": 20.93}, "sites": [["Sr", "3a", 0, 0, 0], ["Sn", "3b", 0, 0, 0.5], ["B", "6c", 0, 0, 0.2339], ["S", "18f", 0.019, 0.3045, 0.2393]], "relaxed_in": "r²SCAN", "starting_structure": "a calculated one from the Open Quantum Materials Database"}, "ground_state": {"method": "r²SCAN", "program": "dft", "energy_above_hull_meV_per_atom": 85, "band_gap_eV": 1.47, "band_gap_with_spin_orbit_eV": 1.45, "magnetic_order": "none"}, "notes_on_the_results": {"notes": ["With 2% less and more volume (steps of 0.02 in ln V), and the shape and atoms relaxed, the pressure changes by +1.03 and −0.93 GPa, which is a bulk modulus of 49.0 GPa. Each 1% of volume changes a by 0.19% and c by 0.62%.", "The r²SCAN gap changes by +26 meV when squeezed and by −30 meV when stretched, so dE/d ln V is −1.38 eV and dE/dP is 28.2 meV per GPa.", "The least direct gap changes by +54 meV when squeezed and by −57 meV when stretched, so its dE/d ln V is −2.76 eV and its dE/dP is 56.3 meV per GPa."]}, "run_times": {"this_property": ["r²SCAN relaxation in a fixed cell, 7 runs (10 atoms, 196 k-points): from 5 s (3 steps) to 12 s (5 steps) on 16 vCPUs, summing to 57 s.", "r²SCAN single point with band energies, 3 runs (10 atoms, 50 k-points): from 11 s (bands at 39 k-points) to 11 s (bands at 36 k-points) on 4 vCPUs (Intel Xeon), summing to 33 s.", "Together these used 17 vCPU-minutes."]}}